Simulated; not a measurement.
{"formula": "LaHfCu", "space_group": "P4/nmm", "property": "plasma frequency and Fermi velocity", "method": {"name": "r²SCAN", "program": "The DFT code and BoltzTraP2 26.3.1", "known_error": "In our tests on 28 metals, its plasma frequencies missed the measured ones by 13% in the median and were mostly too high, most of all in the magnets Fe and FeSn, at 1.7 and 2.6 times the measured."}, "notes": ["BoltzTraP2 interpolated the bands from 162 irreducible k-points. The sums over the Fermi surface are at 300 K, without spin–orbit coupling. The plasma frequency is Drude's, unscreened. All electrons are taken to have one mean free path λ, which isn't calculated. Correlations that make electrons heavier are left out."], "values": {"plasma_frequency_eV": 4.61, "rms_fermi_velocity_1e5_m_per_s": 4.62, "resistivity_times_mean_free_path_1e-16_ohm_m2": 11.4, "lowest_plasma_frequency_eV": 2.31, "highest_plasma_frequency_eV": 5.41, "resistivity_times_mean_free_path_along_best_axis_1e-16_ohm_m2": 8.5, "resistivity_times_mean_free_path_along_worst_axis_1e-16_ohm_m2": 36.5}, "structure": {"origin_choice": 2, "cell": {"a": 3.338, "c": 12.41}, "sites": [["La", "2c", 0.25, 0.25, 0.1319], ["Hf", "2c", 0.25, 0.25, 0.421], ["Cu", "2c", 0.25, 0.25, 0.6926]], "relaxed_in": "r²SCAN", "starting_structure": "a calculated one from the Alexandria database"}, "ground_state": {"method": "r²SCAN", "program": "dft", "energy_above_hull_meV_per_atom": 64, "magnetic_order": "none"}, "notes_on_the_results": {"notes": ["The plasma frequency is 5.41 eV in the ab plane and 2.31 along c, with a root mean square of 4.61. On their own k-mesh, these sums have 0.88 states per eV and atom at the Fermi level.", "The resistivity times λ is 8.50 × 10⁻¹⁶ Ω m² in the ab plane and 36.5 along c, with a harmonic mean of 11.4."]}, "run_times": {"this_property": ["r²SCAN single point with band energies, 2 runs (6 atoms, 324 k-points): 9 s (bands at 70 k-points) and 33 s (bands at 162 k-points) on 4 vCPUs.", "r²SCAN single point with band energies (6 atoms, 324 k-points, bands at 320 k-points): 8 s on 16 vCPUs (AMD EPYC).", "BoltzTraP2, band interpolation and Boltzmann transport, 2 runs (6 atoms, 6 bands): 5 s (70 irreducible k-points) and 5 s (162 irreducible k-points) on 4 vCPUs (AMD EPYC).", "Together these used 5.6 vCPU-minutes."]}}